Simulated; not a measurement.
{"formula": "Pb5(PO4)3Br", "space_group": "P6_3/m", "property": "phonon spectrum", "method": {"name": "harmonic phonons by finite displacements in r²SCAN", "program": "Our DFT code for the forces and phonopy 4.13 for the interpolation, with our own scripts for the force constants and sums", "known_error": "In our tests of r²SCAN, 11 of 136 crystals with a measured structure had an imaginary mode, and in 7 crystals whose lowest mode was at 20i to 73i cm⁻¹, VASP's lay within 9 cm⁻¹ of it."}, "notes": ["The force constants are from frozen waves at 4 distinct wavevectors, on a superlattice that is at least 14 Å across.", "The LO–TO splitting is from Born charges and ε∞ found by perturbation theory in our DFT code with r²SCAN.", "The zone's boundary is listed only where a wave doubles the cell.", "The dispersion's lines are in the reciprocal axes of the conventional cell, and run from Γ up to the wave that doubles the primitive cell. A point with * is interpolated, which is least sure for the lowest branches, and can make a real mode imaginary. At ζ = 0 the longitudinal modes have their shift for that direction. Only the lowest and the highest modes are listed, and … stands for the rest.", "A negative frequency is an imaginary one.", "The vibrations are calculated without spin–orbit coupling, which can shift them with such heavy atoms.", "The remaining notes are on the crystal's structure and ground state.", "The gap in r²SCAN is typically 20 to 30% too narrow, by our tests.", "With spin–orbit coupling a gap in r²SCAN is usually too narrow, so it needn't be nearer the real one than the gap without."], "caution": "Some of these results are doubtful; see the notes after them.", "structure": {"cell": {"a": 10.145, "c": 7.323}, "sites": [["Pb", "4f", "1/3", "2/3", 0.0063], ["Pb", "6h", 0.265, 0.0129, 0.25], ["P", "6h", 0.4139, 0.3765, 0.25], ["O", "6h", 0.1345, 0.6465, 0.25], ["O", "6h", 0.5335, 0.1261, 0.25], ["O", "12i", 0.0919, 0.3643, 0.5798], ["Br", "2b", 0, 0, 0]], "relaxed_in": "r²SCAN", "starting_structure": "a calculated one from the Materials Cloud three-dimensional crystals database, as copied in the data set Massive Atomic Diversity"}, "values": {"has_imaginary_modes": true, "most_imaginary_frequency_cm-1": -46, "most_imaginary_at": "M", "highest_frequency_cm-1": 1089, "optical_frequencies_at_gamma_cm-1": [-45, -13, -13, 21, 21, 40, 45, 45, 46, 46, 46, 46, 47, 51, 59, 59, 60, 60, 63, 63, 72, 74, 74, 74, 74, 79, 79, 81, 89, 101, 101, 102, 103, 103, 109, 109, 115, 115, 116, 116, 116, 116, 121, 122, 122, 132, 136, 137, 146, 146, 151, 152, 152, 152, 153, 153, 162, 169, 169, 184, 184, 194, 198, 203, 214, 214, 215, 222, 222, 375, 375, 378, 383, 383, 408, 413, 413, 418, 418, 423, 429, 527, 527, 527, 534, 534, 536, 536, 539, 543, 543, 545, 558, 566, 566, 570, 573, 574, 574, 904, 904, 911, 911, 916, 916, 944, 945, 945, 951, 951, 951, 980, 980, 987, 988, 988, 988, 1031, 1031, 1035, 1035, 1041, 1089], "frequencies_at_zone_boundary_cm-1": {"M": [-46, -14, -10, 22, 25, 29, 30, 32, 36, 37, 42, 43, 46, 48, 50, 54, 55, 57, 58, 59, 63, 65, 69, 72, 72, 77, 79, 79, 80, 82, 84, 84, 87, 90, 100, 100, 102, 105, 105, 111, 114, 118, 118, 122, 122, 127, 128, 129, 131, 131, 135, 135, 147, 149, 151, 153, 159, 160, 170, 174, 175, 178, 183, 192, 194, 196, 201, 205, 210, 226, 230, 254, 373, 375, 381, 382, 396, 405, 409, 410, 412, 421, 424, 433, 527, 527, 527, 534, 535, 537, 538, 540, 544, 544, 549, 554, 564, 571, 572, 573, 576, 579, 904, 905, 911, 911, 914, 920, 944, 944, 945, 954, 958, 974, 981, 981, 985, 987, 988, 989, 1028, 1029, 1032, 1057, 1077, 1089], "L": [24, 24, 28, 28, 30, 30, 36, 36, 39, 39, 47, 47, 51, 51, 57, 57, 63, 63, 65, 65, 70, 70, 76, 76, 81, 81, 86, 86, 87, 87, 90, 90, 94, 94, 103, 103, 105, 105, 107, 107, 112, 112, 113, 113, 121, 121, 121, 121, 132, 132, 136, 136, 145, 145, 154, 154, 168, 168, 179, 179, 180, 180, 187, 187, 196, 196, 209, 209, 221, 221, 230, 230, 381, 381, 387, 387, 401, 401, 409, 409, 414, 414, 424, 424, 530, 530, 532, 532, 533, 533, 542, 542, 543, 543, 549, 549, 568, 568, 572, 572, 572, 572, 906, 906, 912, 912, 916, 916, 943, 943, 944, 944, 945, 945, 995, 995, 997, 997, 1008, 1008, 1026, 1026, 1035, 1035, 1066, 1066], "A": [24, 24, 24, 24, 41, 41, 41, 41, 42, 42, 45, 45, 45, 45, 57, 57, 57, 57, 57, 57, 74, 74, 82, 82, 86, 86, 86, 86, 90, 90, 96, 96, 96, 96, 97, 97, 107, 107, 107, 107, 110, 110, 114, 114, 114, 114, 127, 127, 137, 137, 137, 137, 149, 149, 149, 149, 158, 158, 188, 188, 188, 188, 189, 189, 201, 201, 205, 205, 218, 218, 218, 218, 380, 380, 380, 380, 405, 405, 415, 415, 415, 415, 420, 420, 530, 530, 530, 530, 539, 539, 539, 539, 539, 539, 556, 556, 569, 569, 569, 569, 571, 571, 904, 904, 914, 914, 914, 914, 943, 943, 943, 943, 945, 945, 997, 997, 997, 997, 1016, 1016, 1031, 1031, 1031, 1031, 1058, 1058]}, "dispersion_cm-1": {"(ζ, 0, 0)": {"ζ = 0": [-45, -13, -13, 0, 0, 0, 21, 21, 41, 45, 45, 46, 46, 46, 47, 48, 51, 59, 59, 60, 60, 63, 63, "…", 1031, 1031, 1035, 1041, 1083, 1089], "ζ = 1/4*": [-46, -15, 4, 16, 18, 19, 22, 30, 39, 42, 42, 44, 45, 47, 51, "…", 1030, 1032, 1050, 1081, 1089], "ζ = 1/2": [-46, -14, -10, 22, 25, 29, 30, 32, 36, 37, 42, 43, 46, 48, 50, "…", 1029, 1032, 1057, 1077, 1089]}, "(ζ, ζ, 0)": {"ζ = 0": [-45, -13, -13, 0, 0, 0, 21, 21, 41, 45, 45, 46, 46, 46, 47, 48, 51, 59, 59, 60, 60, 63, 63, "…", 1031, 1031, 1035, 1041, 1083, 1089], "ζ = 1/3*": [-46, -11, -11, 17, 28, 28, 35, 37, 37, 37, 37, 40, 44, 52, 52, 53, 57, 58, 58, 58, 58, 68, "…", 989, 989, 1025, 1032, 1032, 1057, 1082, 1082], "ζ = 1/2": [-46, -14, -10, 22, 25, 29, 30, 32, 36, 37, 42, 43, 46, 48, 50, "…", 1029, 1032, 1057, 1077, 1089]}, "(0, 0, ζ)": {"ζ = 0": [-13, -13, 0, 0, 0, 21, 21, 27, 41, 45, 45, 46, 46, 46, 46, 47, 51, 59, 60, 60, 63, 63, 72, 74, 74, "…", 1031, 1031, 1035, 1035, 1041, 1042, 1089], "ζ = 1/4*": [13, 13, 23, 23, 23, 23, 32, 43, 43, 46, 46, 46, 47, 51, 51, 53, 53, 54, 54, 63, 63, 65, 73, "…", 1030, 1030, 1031, 1033, 1033, 1048, 1078], "ζ = 1/2": [24, 24, 24, 24, 41, 41, 41, 41, 42, 42, 45, 45, 45, 45, 57, 57, 57, 57, 57, 57, 74, 74, 82, 82, 86, 86, 86, 86, 90, 90, 96, 96, 96, 96, 97, 97, 107, 107, 107, 107, 110, 110, 114, 114, 114, 114, "…", 945, 945, 997, 997, 997, 997, 1016, 1016, 1031, 1031, 1031, 1031, 1058, 1058]}}, "density_of_states": {"bin_width_cm-1": 100, "percent_of_modes": [27, 25, 5, 4, 6, 14, 0, 0, 0, 13, 6], "percent_imaginary": 0.7}, "mean_frequency_cm-1": null, "zero_point_energy_meV_per_atom": null, "vibrational_entropy_J_per_K_mol_atoms": null, "isochoric_heat_capacity_J_per_K_mol_atoms": null}, "ground_state": {"method": "r²SCAN", "program": "our DFT code", "energy_above_hull_meV_per_atom": 0, "magnetic_order": "none"}, "notes_on_the_results": {"notes": ["There are imaginary modes at 2 of the 4 wavevectors that were calculated. The lowest calculated mode is 46i cm⁻¹ at M. It has 55% of its kinetic energy on Pb and 40% on O. O moves furthest. So the crystal would distort at 0 K, unless zero-point motion prevents it. Heat can make such a structure stable, which harmonic phonons can't show.", "The optical frequencies at Γ are without the shift of the longitudinal modes, which takes none above the highest.", "The sums over the modes don't count as values, since they need every mode to be real. With every imaginary mode, which is 0.7% of all, taken as a real one of the same size, the sums over the zone give a mean frequency of 364 cm⁻¹, a zero-point energy of 67.7 meV per atom, and at 298 K an entropy of 28.8 and a heat capacity of 18.6 J/(K·mol of atoms). The lowest gap in the spectrum runs from 262 to 373 cm⁻¹.", "The remaining notes are on the crystal's structure and ground state.", "The ground state's band edges weren't searched for again with spin–orbit coupling, so its gap with that may be too wide."]}, "run_times": {"this_property": ["Our DFT code, r²SCAN single point, 109 runs: from 27 s (42 atoms, 48 k-points) to 3.9 min (84 atoms, 24 k-points) on 16 vCPUs, summing to 3.2 h.", "Our DFT code, r²SCAN DFPT permittivity and Born charges with their ground state (42 atoms, 36 k-points, further k-points of its own for the field's response): 3.1 min on 16 vCPUs (Intel Xeon).", "phonopy, phonon spectrum and thermal properties from given force constants (42 atoms): 35 s on 4 vCPUs (Intel Xeon).", "phonopy, phonon density of states from given force constants (42 atoms): 10 s on 4 vCPUs (Intel Xeon).", "phonopy, phonon dispersion from given force constants (42 atoms): 3 s on 4 vCPUs (Intel Xeon).", "Together these used 53 vCPU-hours."]}}